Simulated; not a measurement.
{"formula": "Zr2NbGa2", "space_group": "P4/mbm", "property": "plasma frequency and Fermi velocity", "method": {"name": "r²SCAN", "program": "Our DFT code and BoltzTraP2 26.3.1", "known_error": "In our tests on 28 metals, its plasma frequencies missed the measured ones by 13% in the median and were mostly too high, most of all in the magnets Fe and FeSn, at 1.7 and 2.6 times the measured."}, "notes": ["BoltzTraP2 interpolated the bands from 364 irreducible k-points. The sums over the Fermi surface are at 300 K, without spin–orbit coupling. The plasma frequency is Drude's, unscreened. All electrons are taken to have one mean free path λ, which isn't calculated. Correlations that make electrons heavier are left out.", "These are the figures of the magnetic order that is given, and can change much with that order.", "The remaining notes are on the crystal's structure and ground state.", "r²SCAN can give a metal moments that are too large, or that the real one lacks, and can choose the wrong order."], "structure": {"cell": {"a": 7.15, "c": 3.702}, "sites": [["Zr", "4g", 0.1774, 0.6774, 0], ["Nb", "2b", 0, 0, 0.5], ["Ga", "4h", 0.3753, 0.8753, 0.5]], "relaxed_in": "r²SCAN", "starting_structure": "a calculated one from the Alexandria database"}, "values": {"plasma_frequency_eV": 2.74, "rms_fermi_velocity_1e5_m_per_s": 2.75, "resistivity_times_mean_free_path_1e-16_ohm_m2": 19.3, "lowest_plasma_frequency_eV": 2.71, "highest_plasma_frequency_eV": 2.78, "resistivity_times_mean_free_path_along_best_axis_1e-16_ohm_m2": 19.2, "resistivity_times_mean_free_path_along_worst_axis_1e-16_ohm_m2": 19.4}, "ground_state": {"method": "r²SCAN", "program": "our DFT code", "energy_above_hull_meV_per_atom": 50, "magnetic_order": "antiferromagnetic"}, "repeats": [{"of": "a sum over the Fermi surface", "report": ["Fermi surface at 300 K, on the structure that our DFT code relaxed, by BoltzTraP2 on VASP's bands in r²SCAN without spin–orbit coupling.", "The plasma frequency is 2.72 eV in the ab plane and 2.80 along c, with a root mean square of 2.75. The root-mean-square velocity is 2.75 × 10⁵ m/s. On its own k-mesh and at 300 K, this sum has 0.72 states per eV and atom at the Fermi level.", "With one mean free path for all electrons, the resistivity times that path is 19.3 × 10⁻¹⁶ Ω m² in the ab plane and 19.0 along c, with a harmonic mean of 19.2.", "Each run chooses its own uniform k-mesh, which here has 4,056 points, so part of any difference from another run may be the mesh's."], "run_times": {"this_calculation": ["BoltzTraP2, band interpolation and Boltzmann transport, 4 runs (20 atoms, 24 bands): from 4 s (30 irreducible k-points) to 6 s (364 irreducible k-points) on 4 vCPUs (AMD EPYC), summing to 21 s."]}}], "notes_on_the_results": {"notes": ["The plasma frequency is 2.71 eV in the ab plane and 2.78 along c, with a root mean square of 2.74. On their own k-mesh, these sums have 0.72 states per eV and atom at the Fermi level.", "The resistivity times λ is 19.4 × 10⁻¹⁶ Ω m² in the ab plane and 19.2 along c, with a harmonic mean of 19.3."]}, "run_times": {"this_property": ["Our DFT code, r²SCAN single point with band energies, 7 runs (20 atoms, 250 k-points, spin-polarised): from 37 s (bands at 30 k-points) to 1.9 min (bands at 320 k-points) on 16 vCPUs (AMD EPYC), summing to 9.6 min.", "BoltzTraP2, band interpolation and Boltzmann transport, 4 runs (20 atoms, 24 bands): from 4 s (30 irreducible k-points) to 6 s (364 irreducible k-points) on 4 vCPUs (AMD EPYC), summing to 18 s.", "Together these used 2.6 vCPU-hours."]}}